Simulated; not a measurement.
{"formula": "SrCu2GaSi", "space_group": "Imm2", "property": "electric field gradients and quadrupole couplings", "method": {"name": "r²SCAN", "program": "dft", "known_error": "In our tests on 74 crystals, 83 quadrupole couplings of various elements lay typically 10% from the measured ones, and within 25% four times in five, though small ones can be far off."}, "notes": ["The gradients are for atoms at rest. Vzz is the tensor's principal value of largest size. A coupling is the size of eQVzz/h, for the isotope's tabulated quadrupole moment Q (Stone, IAEA, INDC(NDS)-0833, 2021). A site's number counts its element's sites in the structure's order."], "caution": "Some of these results are doubtful; see the notes after them.", "structure": {"cell": {"a": 4.154, "b": 4.206, "c": 10.347}, "sites": [["Sr", "2a", 0, 0, 0], ["Cu", "2a", 0, 0, 0.3866], ["Cu", "2b", 0, 0.5, 0.7376], ["Ga", "2b", 0, 0.5, 0.2591], ["Si", "2a", 0, 0, 0.6199]], "relaxed_in": "r²SCAN", "starting_structure": "a calculated one from the Alexandria database"}, "values": {"sites": {"Sr": {"Vzz_1e21_V_per_m2": 2.97, "asymmetry": 0.95, "isotope": "87Sr", "quadrupole_coupling_size_MHz": 21.9, "highest_NQR_line_MHz": 3.37}, "Cu1": {"Vzz_1e21_V_per_m2": 2.93, "asymmetry": 0.63, "Vzz_axis": "along a", "isotope": "63Cu", "quadrupole_coupling_size_MHz": 15.6, "highest_NQR_line_MHz": 8.29}, "Cu2": {"Vzz_1e21_V_per_m2": -1.31, "asymmetry": 0.97, "Vzz_axis": "along b", "isotope": "63Cu", "quadrupole_coupling_size_MHz": 6.97, "highest_NQR_line_MHz": 3.99}, "Ga": {"Vzz_1e21_V_per_m2": -3.15, "asymmetry": 0.0, "isotope": "69Ga", "quadrupole_coupling_size_MHz": 13.0, "highest_NQR_line_MHz": 6.51}, "Si": {"Vzz_1e21_V_per_m2": -1.68, "asymmetry": 0.18}}}, "ground_state": {"method": "r²SCAN", "program": "dft", "energy_above_hull_meV_per_atom": 82, "magnetic_order": "none"}, "notes_on_the_results": {"notes": ["By Löwdin's projections, Cu1's d orbitals hold 9.73 electrons, and dxy + dx²−y² − (dxz + dyz)/2 − dz² is −0.04, with z along the axis of Vzz; Cu2's d orbitals hold 9.73 electrons, and dxy + dx²−y² − (dxz + dyz)/2 − dz² is +0.05, with z along the axis of Vzz. These counts move charge from anions to cations, so they compare only between sites with like neighbours, and to about 0.03 electron. A positive imbalance makes Vzz more positive, but uneven p orbitals, which aren't counted, often outweigh it.", "At Sr, Ga and Si, a coarser mesh of k-points may change the gradient by up to a quarter, or by 0.04 × 10²¹ V/m² where it is small.", "Where the asymmetry is near 1, Vzz's sign and axis say little."]}, "run_times": {"this_property": ["r²SCAN single point with electric field gradients (5 atoms, 4,320 k-points): 27 s on 16 vCPUs (Intel Xeon).", "r²SCAN single point with electric field gradients (5 atoms, 2,025 k-points): 33 s on 4 vCPUs (AMD EPYC).", "r²SCAN single point (5 atoms, 960 k-points): 41 s on 4 vCPUs (Intel Xeon).", "Together these used 12 vCPU-minutes."]}}